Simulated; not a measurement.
{"formula": "Cd6RhO8", "space_group": "Fm-3m", "property": "electric field gradients and quadrupole couplings", "method": {"name": "r²SCAN", "program": "dft", "known_error": "In our tests on 74 crystals, none a known magnet or with a U, 83 quadrupole couplings lay typically 10% from the measured ones, but small ones can be far off, and in four salts with nearly degenerate d orbitals Fe's Mössbauer splittings were mostly 1.6 to 3 times too large."}, "notes": ["The gradients are for atoms at rest. Vzz is the tensor's principal value of largest size. A coupling is the size of eQVzz/h, for the isotope's tabulated quadrupole moment Q (Stone, IAEA, INDC(NDS)-0833, 2021). A site's number counts its element's sites in the structure's order.", "The remaining notes are on the crystal's structure and ground state.", "Without a U, r²SCAN can turn an insulating oxide or halide with moments into a metal.", "r²SCAN can give a metal moments that are too large, or that the real one lacks, and can choose the wrong order."], "caution": "Some of these results are doubtful; see the notes after them.", "structure": {"cell": {"a": 9.31}, "sites": [["Cd", "24d", 0, 0.25, 0.25], ["Rh", "4a", 0, 0, 0], ["O", "8c", 0.25, 0.25, 0.25], ["O", "24e", 0.2165, 0, 0]], "relaxed_in": "r²SCAN", "starting_structure": "a calculated one from the Open Quantum Materials Database"}, "values": {"sites": {"Cd": {"Vzz_1e21_V_per_m2": 5.51, "asymmetry": 0.48}, "Rh": {"Vzz_1e21_V_per_m2": -15.7, "asymmetry": 0.0}, "O1": {"Vzz_1e21_V_per_m2": 0.96, "asymmetry": 0.0, "Vzz_axis": "along ⟨100⟩ (towards a neighbouring Cd)", "isotope": "17O", "quadrupole_coupling_size_MHz": 0.595, "highest_NQR_line_MHz": 0.178}, "O2": {"Vzz_1e21_V_per_m2": 4.18, "asymmetry": 0.0, "Vzz_axis": "along ⟨100⟩ (towards a neighbouring Rh)", "isotope": "17O", "quadrupole_coupling_size_MHz": 2.59, "highest_NQR_line_MHz": 0.776}}}, "ground_state": {"method": "r²SCAN", "program": "dft", "energy_above_hull_meV_per_atom": 30, "magnetic_order": "ferromagnetic"}, "notes_on_the_results": {"notes": ["By Löwdin's projections, O1's p orbital along the axis of Vzz holds 1.75 electrons, and the two across it 1.77 each on average; O2's p orbital along the axis of Vzz holds 1.62 electrons, and the two across it 1.78 each on average. These counts move charge from anions to cations, so they compare only between sites with like neighbours, and to about 0.03 electron. In our tests an imbalance of under 0.2 electron followed the gradient poorly.", "The structure's symmetry would allow no gradient at O1, but the calculated crystal lies slightly off that symmetry, by too little to be shown.", "At Cd and Rh, a coarser mesh of k-points may change the gradient by up to a quarter, or by 0.04 × 10²¹ V/m² where it is small.", "The gradients are those of the magnetic state, whose order, uneven filling of the orbitals or slight distortion can give a site a gradient or an asymmetry that the structure's symmetry forbids. Where it makes a site's atoms differ, the largest is given. Vzz runs from +3.79 to +4.18 at O2. An NQR line leaves out the hyperfine field of that order, which would split it.", "The remaining notes are on the crystal's structure and ground state.", "A distortion to a lower symmetry shifts atoms by up to 0.03 Å, which is averaged out in the structure that is given.", "The ground state leaves out spin–orbit coupling, which is strong on Rh, and can change or remove the moments, and with them the order and any gap."]}, "run_times": {"this_property": ["r²SCAN single point with electric field gradients, 2 runs (15 atoms, spin-polarised): 29 s (432 k-points) and 70 s (10×10×10 k-mesh) on 16 vCPUs (Intel Xeon).", "r²SCAN single point (15 atoms, 432 k-points, spin-polarised): 74 s on 16 vCPUs (Intel Xeon).", "Together these used 46 vCPU-minutes."]}}